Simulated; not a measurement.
{"formula": "La3YSb3", "space_group": "C2", "property": "Bader charges", "method": {"name": "r²SCAN+rVV10, with Bader's analysis of the density", "program": "our DFT code", "known_error": "In our tests on over 100 crystals, our DFT code's and VASP's mean charges of an element differed by 0.01 e in the median, and by about 0.3 e at most, in perchlorates, where our DFT code's match a calculation with all the electrons."}, "notes": ["A Bader charge is not an oxidation state: in a salt it's usually smaller, and in an alloy it also counts how the atoms share the space.", "Our own script averages the atoms' charges, and gives any maximum of the density on a bond between two like atoms of a non-metal or metalloid to those atoms.", "Electrons between the atoms, as in an electride, count as an atom's unless the density has a maximum there.", "The values leave out spin–orbit coupling."], "structure": {"cell": {"a": 13.443, "b": 9.546, "c": 9.537, "beta": 134.7}, "sites": [["La", "4c", 0.0658, 0, 0.3891], ["La", "4c", 0.1777, 0.2421, 0.1031], ["La", "4c", 0.1754, 0.3885, 0.7465], ["Y", "4c", 0.0708, 0.638, 0.253], ["Sb", "2a", 0, 0.9312, 0], ["Sb", "2b", 0, 0.6937, 0.5], ["Sb", "4c", 0.132, 0.3231, 0.3787], ["Sb", "4c", 0.2371, 0.5692, 0.1187]], "relaxed_in": "r²SCAN+rVV10", "starting_structure": "a calculated one from the Materials Project"}, "values": {"mean_charges_e": {"La": 1.29, "Y": 1.57, "Sb": -1.81}, "mean_basin_volumes_Å3": {"La": 25.3, "Y": 18.7, "Sb": 41.0}}, "ground_state": {"method": "r²SCAN+rVV10", "program": "our DFT code", "energy_above_hull_meV_per_atom": 28, "magnetic_order": "none"}, "run_times": {"this_property": ["Our DFT code, r²SCAN+rVV10 single point with Bader charges (14 atoms, 6×6×6 k-mesh): 49 s on 16 vCPUs (AMD EPYC)."]}}